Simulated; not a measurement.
{"formula": "RaGdMn2O5", "space_group": "P4/mmm", "property": "orbital make-up of the electronic states", "method": {"name": "r²SCAN+U (U = 1.7 eV on Mn), with Löwdin's projections of the states", "program": "our DFT code", "known_error": "In our tests on eleven compounds of Cr to Ni, VASP's U, which acts on other orbitals than our DFT code's, gave the d states 1 to 9 points more of the valence edge, in one made the lowest empty state another band's, and moved the d states' centre up by up to 0.4 eV and the anion's p down by up to 0.6 in the five where those were compared, while another choice of orbitals often changes a share by 10 to 60% of itself."}, "notes": ["Our DFT code projects the states on free atoms' orbitals, made orthogonal by Löwdin's method, and our own script averages over energy, so counts and shares are approximate.", "A shell's centre is the mean energy of the middle 80% of its filled states, over all its element's atoms, and its marks are the means around their 10% and 90% points. Its count includes its share of the bonds, so a formally empty shell has one too.", "What a shell has below the lowest energy that is counted, as in the 2s bands of N, O and F, is left out, so its count can be short.", "r²SCAN puts Gd's filled 4f states about 3 eV too high, and its empty ones too low.", "Energies are from the Fermi level, and states are counted down to −12 eV. A shell may have gaps between its marks, so its centre is a mean and needn't be a level. Weight in a distant band can pull a mark far out, and the centre too.", "The U lowers the filled states of the shell that it acts on and raises the empty ones, so these figures depend on its size.", "Densities of states are of both spins, and are converged to about 5%, except beside narrow peaks and in dips. Those at the Fermi level are averaged over about 0.1 eV, so beside a steep edge they take in its tail.", "The rest of the states lies in shells that aren't named, such as most elements' outer s, or in no orbital, as between the atoms. Most metals' empty p shells aren't projected on, so their neighbours' counts and shares take in part of that weight.", "The empty d shell of Ra is projected on for the shares, and not for the counts.", "The d shells of Ra and Gd are wide enough to take in part of the neighbours' states, so their weight in the filled states and at the Fermi level can be too high.", "These states are calculated without spin–orbit coupling, which would split Gd 4f.", "The remaining notes are on the crystal's structure and ground state.", "Nearly all the compounds of Ra from which the hull is built are copies of like elements' compounds, so a missing competing phase is likelier than usual.", "r²SCAN+U can choose the wrong magnetic order, or give one to a crystal that really has none."], "caution": "The crystal's structure or ground state is in some doubt; see the notes after the results.", "values": {"filled_shells": {"Gd 5d": {"electrons_per_atom": 1.2, "centre_eV": -4.55, "lower_mark_eV": -6.3, "upper_mark_eV": -2.5}, "Gd 4f": {"electrons_per_atom": 7.1, "centre_eV": -4.35, "lower_mark_eV": -4.7, "upper_mark_eV": -3.8}, "Mn 3d": {"electrons_per_atom": 5.1, "centre_eV": -3.92, "lower_mark_eV": -6.0, "upper_mark_eV": -1.4}, "O 2p": {"electrons_per_atom": 5.1, "centre_eV": -3.85, "lower_mark_eV": -6.0, "upper_mark_eV": -1.9}}, "states_at_the_fermi_level_per_eV_per_atom": 0.085, "mean_states_per_eV_per_atom_in_ranges_from_the_fermi_level": {"−1.5 to 0 eV": 0.19, "−0.3 to 0 eV": 0.099, "0 to 0.3 eV": 0.079, "0 to 1.5 eV": 0.064}, "shares_at_the_fermi_level_percent": {"Mn 3d": 51, "O 2p": 39, "Gd 5d": 1, "Gd 4f": 1, "the rest": 8}, "states_at_the_fermi_level_per_eV_per_atom_of_its_element": {"Ra 6d": 0.002, "Gd 5d": 0.007, "Gd 4f": 0.004, "Mn 3d": 0.2, "O 2p": 0.06}}, "structure": {"cell": {"a": 3.977, "c": 7.703}, "sites": [["Ra", "1a", 0, 0, 0], ["Gd", "1b", 0, 0, 0.5], ["Mn", "2h", 0.5, 0.5, 0.2668], ["O", "1c", 0.5, 0.5, 0], ["O", "4i", 0, 0.5, 0.3141]], "relaxed_in": "r²SCAN+U (U = 1.7 eV on Mn)", "starting_structure": "a calculated one, made by putting other elements into a structure from the Materials Project or the Crystallography Open Database, with its cell estimated from like compounds, by learned potentials and a fit to DFT's volumes"}, "ground_state": {"method": "r²SCAN+U", "program": "our DFT code", "energy_above_hull_meV_per_atom": 0, "magnetic_order": "ferrimagnetic", "kind_of_order_is_decided_in_this_method": false}, "notes_on_the_results": {"notes": ["Within 1.5 eV of the Fermi level the density of states, per eV and atom and averaged over about 0.1 eV, is highest (0.70) at −1.30 eV. It stays above half of that from −1.48 to −1.18 eV. Within 1.5 eV of the Fermi level it is lowest (0.034) at −1.00 eV.", "The remaining notes are on the crystal's structure and ground state.", "The magnetic order is undecided, since most of the net moment is that of Gd spins, alone or in chains or layers, on which the other spins' couplings largely cancel, and no order was obtained that differs only in that these alternate.", "The electrons with a U may settle in several states, and this is the lowest that a search found in this cell.", "The crystal comes out as a metal with its U, which suits insulators: a U favours moments, and an order of charges or orbitals that would open a gap can be missed."]}, "run_times": {"this_property": ["Our DFT code, r²SCAN+U single point with density of states, 2 runs (9 atoms, 405 k-points, 2,601-point k-mesh for the density of states, spin-polarised): 56 s to 1.7 min each on 16 vCPUs (Intel Xeon).", "Of these, the runs added for the analysis of the shells (methods run: r²SCAN+U) used 27 vCPU-minutes.", "Of these, the runs added for the analysis of the Fermi level (methods run: r²SCAN+U) used 15 vCPU-minutes.", "A calculation may also rest on runs that weren't added for it."]}}